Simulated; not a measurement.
{"fragment": "RuCl(CO)", "formula": "RuCOCl", "face": "CsCl-type RuSi(110)", "about": "Part of a network of reactions for the thermal atomic layer deposition of RuSi on itself. The slab was cut from the crystal at rev-vdW-DF2's lattice (a = 2.931 Å), and is 6.3 Å thick, with its lowest 50% of atoms held and Ru and Si outermost. In rev-vdW-DF2 it had the lowest surface energy of 8 endings of 5 low-index faces that aren't polar, each in its smallest cell, at chemical potentials midway between those of the film's equilibria with its two neighbouring solids. In rev-vdW-DF2's tests of this slab with Cl, CO and an adatom, a finer k-mesh than the energies' moved an energy of adsorption by up to 0.03 eV (1.5%), a wider cell (where the site was the same) by 0.02 eV (1.1%), and more held layers by 0.04 eV (2.2%), where the percentages are of those energies' mean size. The film is taken to be this form of the crystal, though it may grow in another, or be amorphous.", "method": "Plane-wave PAW DFT. rev-vdW-DF2 made the structures and vibrations, from starts that learned potentials proposed, and r²SCAN+rVV10, optB88-vdW and RPBE are single points on those structures. optB88-vdW is close kin to rev-vdW-DF2, so their agreement shows little, and RPBE has no dispersion, so it binds large fragments too weakly. A star marks what is adsorbed. Each fragment is alone in its cell on a clean face, where a film that grows is crowded and rough. Energies are electronic, with no zero-point energy unless they say so. The slab is Ru32Si32, with its lowest 32 atoms held, in a cell of 0.97 nm² by 22.5 Å, with a dipole correction. Its k-mesh is 2×2 shifted for structures and 3×3 for energies, which are extrapolated from a Gaussian smearing of 0.2 eV. Each energy had a search for lower electronic states. rev-vdW-DF2's also tested for a magnet, and the other methods have spin only where it found one. Free molecules and solids were relaxed in rev-vdW-DF2 too, in cells and meshes of their own, and each method has one cutoff for them and the slab. Atoms count as bonded within 1.22 times the sum of their covalent radii plus 0.1 Å, and hollows of different stacking aren't told apart. Wavenumbers are with the slab held still, so by the reduced mass the stretch of a bond to one of its atoms is too low, by up to about half where that atom is much the lighter.", "search": "The learned potential PET-MAD relaxed 112 starts, which were made by docking it at random sites. It then tried 64 changes to the lowest. Another learned potential relaxed 144 more starts. DFT relaxed 4 of the proposed structures.", "known_errors": ["Against 9 binding energies of H, O and small molecules on Ru, Rh and Ir, derived from measurements, the mean absolute error was 0.33 eV (29% of the mean size) in rev-vdW-DF2, 0.49 (43%) in r²SCAN+rVV10, 0.33 (29%) in optB88-vdW and 0.29 (25%) in RPBE. In rev-vdW-DF2, all of them were too strong. RPBE's error is mostly that of NH₃ and two alkanes, which it binds too weakly or not at all. In rev-vdW-DF2, 7 differences between them of over 0.2 eV (0.61 on average) were 25% off, and 100% had the right sign. So rev-vdW-DF2 missed our pass mark (0.2 eV and 25%, with differences under 50% off and 85% right in sign). Trends between faces are barely tested. No measured case had a halogen, a precursor or a large ligand, or was on Mo or a compound.", "In all 26 whole reactions that were checked against tabulated enthalpies (of metal halides, carbonyls and RuO₄), all four methods put the way from the gaseous precursor to the film too far uphill, by a mean 1.6 to 1.9 eV a molecule (47% to 57% of the mean size). Their spread doesn't show this error, and how it's shared among the steps is unknown.", "A random 75 early fragments were searched again, about three times as hard and from another seed. In rev-vdW-DF2 that found a state over 0.1 eV lower (3% of a mean formation energy) in 6 of them, by at most 0.8 eV. The larger ones among them had had about 50 to 65 starts on PET-MAD, where later ones have 112."], "first_starts_that_became_something_else_on_PET-MAD": {"RuCCl* + O*": 1}, "formation_energy_eV": {"reaction": "Ru(solid) + CH4(g) + H2O(g) + HCl(g) → RuCl(CO)* + 3.5 H2(g)", "rev-vdW-DF2": 1.01, "r²SCAN+rVV10": 1.03, "optB88-vdW": 0.82, "RPBE": 1.59, "range": "0.77 eV, 69% of their mean size (0.21 eV without RPBE)", "signs": "agree"}, "in_rev-vdW-DF2": {"bonded": "Ru to 2 Ru and 2 Si; Cl to 1 Ru", "bonds_to_the_slab_Å": {"Ru1–Si(s)": [2.31, 2.31], "Ru1–Ru(s)": [2.83, 2.84], "Cl4–Ru(s)": [2.51]}, "own_bonds_Å": {"Ru1–C2": 1.87, "C2–O3": 1.17, "Ru1–Cl4": 2.34}, "bader_charge_e": -0.94, "bader_charges_e": {"Ru1": -0.18, "C2": 0.82, "O3": -1.11, "Cl4": -0.47}, "work_function_eV": {"clean": 5.14, "with_it": 5.53}, "d_band_centre_of_the_bonded_atoms_when_clean_eV": -1.33, "largest_move_of_a_slab_atom_Å": 0.21, "wavenumbers_cm-1": "49 57 63 113 145 178 180 297 348 445 498 1912", "poses_and_their_eV_above_it_on_the_structures_mesh": [["Ru to 2 Ru and 2 Si; Cl to 1 Ru", 0.0], ["Ru to 2 Ru and 2 Si; C to 1 Ru; Cl to 1 Ru", 0.02]], "structure_Å": "Ru1 0.00 0.00 1.70; C2 -1.34 0.95 2.59; O3 -2.15 1.52 3.21; Cl4 1.80 -1.28 2.46; Si(s) 0.86 1.30 0.01; Si(s) -0.94 -1.25 0.01; Ru(s) -1.75 1.24 -0.15; Ru(s) 1.83 -1.29 -0.05"}, "run_times": ["a search for a fragment's poses with the learned potential PET-MAD (68 atoms): 473 s on 16 vCPUs (AMD EPYC).", "relaxations with a learned potential, and not DFT (68 atoms): 18 s on one shared H100.", "rev-vdW-DF2 relaxation of a slab, 5 runs (64 to 68 atoms): 22 to 136 s each on 16 vCPUs (AMD EPYC, Intel Xeon).", "rev-vdW-DF2 single point on a slab, with a search for lower electronic states, 4 runs (64 to 68 atoms): 13 to 271 s each on 16 vCPUs (AMD EPYC).", "r²SCAN+rVV10 single point on a slab, with a search for lower electronic states, 2 runs (64 to 68 atoms): 57 to 142 s each on 16 vCPUs (AMD EPYC).", "optB88-vdW single point on a slab, with a search for lower electronic states, 2 runs (64 to 68 atoms): 25 to 50 s each on 16 vCPUs (AMD EPYC).", "RPBE single point on a slab, with a search for lower electronic states, 2 runs (64 to 68 atoms): 15 to 42 s each on 16 vCPUs (AMD EPYC).", "rev-vdW-DF2 force constants of an adsorbate by finite differences in the DFT code (68 atoms): 320 s on 16 vCPUs (AMD EPYC)."]}